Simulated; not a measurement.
{"formula": "PdThTe2", "space_group": "P3m1", "property": "spin–orbit splittings at the band edges", "method": {"name": "r²SCAN with spin–orbit coupling", "program": "dft", "known_error": "In our tests on 11 semiconductors with no atom heavier than tellurium, r²SCAN's split-off energies were typically 5% under the measured ones (in Carrier and Wei, arXiv:cond-mat/0403409), while its gaps are usually too narrow, and its spin splittings have had only one test against measurement (Sakano et al., arXiv:1205.3005)."}, "notes": ["The bands, and so the gap, were made self-consistent with spin–orbit coupling, with no atom moved.", "Coordinates of k are in the reciprocal axes of the conventional cell.", "The remaining notes are on the crystal's structure and ground state.", "Without spin–orbit coupling, a narrow gap in r²SCAN+rVV10 of a compound of Sb, Te, Hg or Tl can be too wide as well as too narrow."], "caution": "Some of these results are doubtful; see the notes after them.", "structure": {"cell": {"a": 4.629, "c": 6.963}, "sites": [["Pd", "1a", 0, 0, 0], ["Th", "1b", "1/3", "2/3", 0.1722], ["Te", "1a", 0, 0, 0.4145], ["Te", "1c", "2/3", "1/3", 0.8762]], "relaxed_in": "r²SCAN+rVV10", "starting_structure": "a calculated one from the Alexandria database"}, "values": {"r²SCAN_gap_without_the_coupling_eV": 0.96, "r²SCAN_gap_with_the_coupling_eV": 0.88, "valence_top_at": "near k = (0.02, 0.02, 0)", "conduction_bottom_at": "near k = (0, 0.31, 0.29)", "valence_spin_splitting_meV": 26, "valence_spin_splitting_coefficient_α_eV_Å": 0.33, "conduction_spin_splitting_meV": 29}, "ground_state": {"method": "r²SCAN+rVV10", "program": "dft", "energy_above_hull_meV_per_atom": 45, "magnetic_order": "none"}, "notes_on_the_results": {"notes": ["Without the coupling, the valence edge at Γ has three levels within 540 meV. With it, the second pair of levels there lies 495 meV lower than the first, and the third 769 meV lower. The closest fit to one threefold level has a split-off energy of 367 meV. That doesn't count as a value, since levels so far apart may be unrelated, and fit by chance.", "Without the coupling, the conduction edge isn't a threefold level that lies clear of the other bands, so it gets no split-off energy.", "Spins at the valence edge: the band's two branches lie 26 meV apart. The edge lies 0.045 Å⁻¹ from Γ, where time reversal makes them meet, and 7.6 meV higher than the band there. Near Γ they part by 2αk, with a linear coefficient α of 0.33 eV Å across [0 0 1] and next to nothing along it. The spins circle round the point at right angles to k, in Rashba's pattern. Their component along any one axis makes up at most 50% of their squared length, with each direction of k weighted by its splitting squared. Rashba's pattern makes up 100% of the spins' squared length, with the same weights.", "Spins at the conduction edge: the band's two branches lie 29 meV apart. The edge is a valley away from the k-points at which time reversal makes them meet, so it has no linear coefficient. Of such points the band comes nearest to the edge at M, 54 meV higher, near which its branches part by 2αk, with α of 0.22 eV Å along [0 1 0] and next to nothing across it.", "The remaining notes are on the crystal's structure and ground state.", "The crystal's relaxation began in space group Cm with 4 atoms in the primitive cell, and ended within 0.03 Å of the higher symmetry of space group P3m1."]}, "run_times": {"this_property": ["r²SCAN single point, 2 runs (4 atoms): 11 s (75 k-points) and 22 s (320 k-points) on 4 vCPUs (Intel Xeon).", "r²SCAN single point with band energies, 3 runs (4 atoms, 180 k-points): from 19 s (bands at 38 k-points) to 37 s (bands at 287 k-points) on 4 vCPUs (Intel Xeon), summing to 80 s.", "r²SCAN+SOC single point with band energies (4 atoms, 120 k-points, with a search for the band edges over many further k-points): 25 s on 16 vCPUs (Intel Xeon).", "Together these used 14 vCPU-minutes."]}}